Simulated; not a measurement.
{"material": "amorphous Si oxynitride with 25% N", "nominal_atomic_percent": {"N": 16.0, "O": 48.0, "Si": 36.0}, "how_its_cells_were_made": "The learned potential PET-MAD-S 1.6 cooled 6 melts of about 100 atoms (starting temperature 4000 to 4400 K) at 89 to 96 K/ps, with its pressure corrected to DFT's, to 45% of their starting temperature, and then to 300 K in a few ps. VASP, in r²SCAN+rVV10 without spin, then relaxed each glass's atoms and volume at 0 K. Springs kept the hot anions from pairing. So fast a quench leaves more disorder than a real glass has, and the composition may really crystallise or unmix.", "cells": 6, "density": {"method": "The volume that VASP's r²SCAN+rVV10 gave after the learned potential's quench.", "known_error": "It was 4% from the measured density (root mean square) in 45 oxide glasses and dense films.", "caution": "Some of these results are doubtful; see the notes after them.", "g_per_cm3": 2.4, "notes_on_the_results": {"caution": ["In cell 2, 10% of the volume lies over 2.2 Å from any atom, where another cell of this glass has 4%. Such holes can put the density, the conductivity and the dielectric constants far under a dense film's."]}}, "thermal_conductivity": {"method": "Calculated by the harmonic theory of Allen and Feldman, in r²SCAN+rVV10 without spin, by our plane-wave PAW DFT code. That relaxed each cell's atoms again at its volume, to 0.003 eV/Å, and found its force constants by perturbation theory, at 500 eV and Γ. They were interpolated to 4×4×4 wavevectors, with the long-ranged forces of the Born charges. A mode's diffusivity sums its couplings to the others by the heat flux, and we gave that sum's delta function a Gaussian's standard deviation of 1.6 to 1.7 meV, which is four spacings of the lower half of the modes. The modes have Bose–Einstein statistics, and the structure is frozen at every temperature. Anharmonicity, the long free paths of sound waves, any electrons' heat and a film's interfaces are left out.", "known_error": "It usually reads low, and it failed its check on films. For about 55 bulk oxide glasses at room temperature, it gave a median 0.8 of the measured value, and 0.65 to 1.1 for eight in ten. About a quarter of those were measured as diffusivities, which we multiplied by our own heat capacities. For 19 oxide and nitride films the median was 0.8 too, but that range was 0.5 to 1.6, and it predicted the changes between one laboratory's films no better than assuming none. In–Zn and In–Ga–Zn oxides read 0.45 to 0.75, and no oxide of Hf or Zr could be checked. Other temperatures are nearly unchecked, and the cold values can be much lower still, as Si₃N₄'s was at 100 K.", "numerical_tests": "In tests on three to fourteen oxide cells each, other k-points, a higher cutoff or HSE06 moved the value at 300 K by under 2%. Twice the atoms moved Al₂O₃'s by 2%, and SiO₂'s by −1 ± 8%. VASP's force constants, with our own sum, agreed within 3% in two cells.", "at_300_k_w_per_m_k": 0.948, "its_standard_error_over_the_cells": 0.01, "by_cell_at_300_k_w_per_m_k": {"1": 0.953, "2": 0.897, "3": 0.979, "4": 0.917, "5": 0.974, "6": 0.966}, "thermal_diffusivity_at_300_k_mm2_per_s": 0.55, "by_temperature_w_per_m_k": {"100 K": 0.419, "150 K": 0.616, "200 K": 0.759, "250 K": 0.866, "300 K": 0.948, "400 K": 1.06, "500 K": 1.13, "600 K": 1.18}}, "minimum_thermal_conductivity": {"method": "Cahill and Pohl's formula, for comparison, with the speeds of sound from Voigt's averages of VASP's r²SCAN+rVV10 elastic constants. For those a learned potential proposed how the ions follow a strain.", "known_error": "For about 75 oxides and nitrides, the value at 300 K was a median 1.0 times the measured one, and 0.7 to 1.6 for eight in ten. Such cells' Young's moduli average about a fifth under the measured ones, so the speeds are probably a tenth low.", "longitudinal_and_transverse_speeds_km_per_s": [6.77, 3.99], "at_300_k_w_per_m_k": 1.2, "at_high_temperature_w_per_m_k": 1.4}, "thermodynamics": {"method": "Our harmonic sums over the same r²SCAN+rVV10 modes of our DFT code, at constant volume.", "known_error": "They weren't checked against measurements. They leave out anharmonicity, expansion, the glass transition and the configurational entropy.", "heat_capacity_j_per_g_k": {"100 K": 0.228, "150 K": 0.378, "200 K": 0.51, "250 K": 0.623, "300 K": 0.719, "400 K": 0.866, "500 K": 0.966, "600 K": 1.03}, "vibrational_entropy_at_300_k_j_per_k_and_mole_of_atoms": 12.6, "zero_point_energy_mev_per_atom": 107.0}, "vibrations": {"method": "Our sums over the same harmonic r²SCAN+rVV10 modes and Allen–Feldman diffusivities of our DFT code, with the cells pooled. A participation ratio is 1 where all atoms share a mode's energy equally.", "known_error": "They weren't checked against measurements. In four cells of various glasses, VASP's wavenumbers agreed within about 5 cm⁻¹ (root mean square). So small a cell describes the lowest band poorly, and overstates a localised mode's participation ratio.", "columns": ["per cent of the modes", "their mean diffusivity in mm²/s", "per cent of the conductivity at 300 K", "their mean participation ratio at Γ", "per cent of the infrared intensity at Γ, by the Born charges of every cell"], "by_wavenumber_per_cm": {"0 to 100": [3.8, 1.08, 12.9, 0.44, 0.0], "100 to 200": [10.3, 0.804, 25.0, 0.49, 0.3], "200 to 300": [11.9, 0.645, 21.5, 0.49, 0.9], "300 to 400": [13.3, 0.525, 17.4, 0.5, 3.9], "400 to 500": [11.6, 0.396, 10.1, 0.46, 7.9], "500 to 600": [6.1, 0.328, 3.6, 0.39, 3.9], "600 to 700": [5.8, 0.374, 3.2, 0.33, 3.6], "700 to 800": [8.1, 0.278, 2.7, 0.33, 7.2], "800 to 900": [7.4, 0.186, 1.3, 0.25, 13.4], "900 to 1000": [6.0, 0.149, 0.6, 0.15, 20.4], "1000 to 1100": [7.1, 0.219, 0.8, 0.19, 24.3], "1100 to 1200": [6.0, 0.281, 0.7, 0.19, 10.2], "1200 to 1300": [2.3, 0.209, 0.1, 0.1, 2.8], "1300 to 1400": [0.3, 0.062, 0.0, 0.02, 1.0], "1400 to 1500": [0.1, 0.055, 0.0, 0.02, 0.3]}}, "dielectric_response": {"method": "Perturbation theory in r²SCAN+rVV10 by our DFT code, on a shifted 2×2×2 mesh, with the ions' part from the harmonic modes at Γ. One soft mode can dominate that part in a cell, so these are medians over every cell.", "known_error": "These weren't themselves checked against measurements. In 356 oxide cells both constants were a median 2% above those of a method in VASP, whose static constant erred by about 25% against measured oxides. That one was 1.6 to 1.8 times too high for five of nine films with much La or Zr, and only 0.4 to 0.6 of the four highest measured constants, those of Nb₂O₅, SrTa₂O₆, LaLuO₃ and a bismuth borate.", "electronic_dielectric_constant": 2.53, "static_dielectric_constant": 4.73, "mean_born_charges_e": {"N": -2.01, "O": -1.7, "Si": 3.15}}, "run_times": ["r²SCAN+rVV10 relaxation, perturbation theory with a field and Allen–Feldman sums in our DFT code, 6 runs (100 atoms): 318 to 406 s each on 16 vCPUs (AMD EPYC, Intel Xeon)."]}